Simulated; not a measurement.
{"formula": "CrV2S6", "space_group": "P2/c", "property": "orbital make-up of the electronic states", "method": {"name": "r²SCAN+rVV10, with Löwdin's projections of the states", "program": "our DFT code", "known_error": "In our tests on 61 crystals, our DFT code and VASP agreed within 0.05 eV on a centre and 1 point on a share nine times in ten, but another choice of orbitals often changes a share by 10 to 60% of itself, and typically moves a centre by 0.1 eV, or by 0.3 for an early metal's d and 0.7 for a metal's p."}, "notes": ["Our DFT code projects the states on free atoms' orbitals, made orthogonal by Löwdin's method, and our own script averages over energy, so counts and shares are approximate.", "A shell's centre is the mean energy of the middle 80% of its filled states, over all its element's atoms, and its marks are the means around their 10% and 90% points. Its count includes its share of the bonds, so a formally empty shell has one too.", "Energies are from the valence-band top, and states are counted down to −17 eV. A shell may have gaps between its marks, so its centre is a mean and needn't be a level. Weight in a distant band can pull a mark far out, and the centre too.", "The shares of the highest filled and the lowest empty state are means over any states that are degenerate with them. Those within 0.3 eV can differ, since a flatter band nearby can outweigh that state.", "The rest of the states lies in shells that aren't named, such as most elements' outer s, or in no orbital, as between the atoms. Most metals' empty p shells aren't projected on, so their neighbours' counts and shares take in part of that weight.", "The remaining notes are on the crystal's structure and ground state.", "r²SCAN+rVV10 can choose the wrong magnetic order, or give one to a crystal that really has none."], "caution": "The crystal's structure or ground state is in some doubt; see the notes after the results.", "values": {"filled_shells": {"Cr 3d": {"electrons_per_atom": 4.8, "centre_eV": -2.55, "lower_mark_eV": -6.2, "upper_mark_eV": -0.8}, "V 3d": {"electrons_per_atom": 3.7, "centre_eV": -3.08, "lower_mark_eV": null, "upper_mark_eV": -0.7}, "S 3p": {"electrons_per_atom": 4.4, "centre_eV": -3.32, "lower_mark_eV": -5.3, "upper_mark_eV": -1.3}}, "shares_within_0.3_eV_of_the_valence_band_top_percent": {"V 3d": 50, "S 3p": 37, "Cr 3d": 10, "the rest": 3}, "shares_within_0.3_eV_of_the_conduction_band_bottom_percent": {"V 3d": 67, "S 3p": 24, "Cr 3d": 5, "the rest": 3}, "shares_of_the_highest_filled_state_percent": {"V 3d": 52, "S 3p": 39, "Cr 3d": 5, "the rest": 4}, "shares_of_the_lowest_empty_state_percent": {"V 3d": 65, "S 3p": 26, "Cr 3d": 5, "the rest": 3}}, "structure": {"cell": {"a": 7.074, "b": 3.262, "c": 15.059, "beta": 109.26}, "sites": [["Cr", "2e", 0, 0.2451, 0.25], ["V", "4g", 0.3294, 0.3303, 0.912], ["S", "4g", 0.0884, 0.2416, 0.4157], ["S", "4g", 0.2441, 0.2571, 0.7524], ["S", "4g", 0.4243, 0.2343, 0.0801]], "relaxed_in": "r²SCAN+rVV10", "starting_structure": "a calculated one from the Alexandria database"}, "ground_state": {"method": "r²SCAN+rVV10", "program": "our DFT code", "energy_above_hull_meV_per_atom": 61, "magnetic_order": "antiferromagnetic"}, "notes_on_the_results": {"notes": ["Part of V 3d lies far down, among the s bands, which pull its lower mark down to −7.0 eV, so that isn't given as a value.", "The remaining notes are on the crystal's structure and ground state.", "The crystal's relaxation began in space group C2/m with 9 atoms in the primitive cell, and didn't keep that symmetry.", "The pattern of the opposed spins is in doubt, since the order that was lowest in rougher runs seems to lack a change of structure by which the ground state gained.", "Against the structure on which the magnetic orders were first compared, the lowest one's relaxation strains the crystal by up to 1.7% and shifts atoms by up to 0.27 Å.", "Calculated moments can open a gap as narrow as this crystal's in one that is really a metal, as r²SCAN's do in TaSe₂, though a real gap may also be wider."]}, "run_times": {"this_property": ["Our DFT code, r²SCAN+rVV10 single point with density of states (36 atoms, 75 k-points, 288-point k-mesh for the density of states, spin-polarised): 3.3 min on 16 vCPUs (AMD EPYC)."]}}